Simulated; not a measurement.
{"material": "amorphous Hf₀.₇Ta₀.₃O₂.₁₅ on GaN", "family": "amorphous insulators on GaN and silicon carbide", "design": {"channel": "GaN", "host": "Hf", "guest": "Ta", "share": 0.3, "nitrogen": 0}, "what": "one periodic stack of amorphous Hf₀.₇Ta₀.₃O₂.₁₅ and GaN(0001), with two interfaces", "formula": "Ga120Hf23Ta10H18N120O80", "method": "Quenched from the melt with the learned potential PET-MAD, and partly relaxed in r²SCAN with the channel's inner planes held. The barriers use this stack's line-up, HSE06 edges for the channel, and dielectric-dependent PBE0 edges for the vibrating glass. The channel is two mirrored halves, whose backs are capped with hydrogen and face each other across a gap.", "check_against_measurements": {"summary": "Barriers for holes were compared with 18 photoemission values from three groups, mostly of simple oxides on GaN. A change of insulator within one group's values was 0.63 eV off, against 1.03 eV for predicting no change, but among the metal oxides alone it was hardly better than predicting no change. Barriers for electrons failed the same check (1.6 eV off, no better than no change), and oxynitrides, the interface's own dipole and the other properties are unchecked.", "properties": {"barrier for holes": {"bar": "missed, with an error in a change of 0.63 eV, where 0.5 was allowed and predicting no change gives 1.03", "least_change_taken_as_resolved": "0.65 eV"}}, "failed": {"barrier for electrons": "an error in a change of 1.63 eV, against a bar of 0.50 and 1.60 for predicting no change"}}, "known_limit": "Against 12 measured cases on GaN and SiC, ten of this method's conduction edges were within about 0.8 eV, as often high as low. MgO's was about 3 eV too low, and that of an oxide of Al and Ti 1.5 eV too high. So a change in the barrier for electrons between insulators was no better than predicting none.", "caveats": ["By our own rule, a cell is partly crystallised if its cations' strongest Bragg peak is over half a perfect crystal's. Glassy ones have 0.15 to 0.4 of it, and some lie between.", "The hybrid's gaps of these glasses can miss those of real films by about 2 eV either way. Silica's is 9.9 eV against a measured 8.9 (Afanas'ev and Stesmans, 2000), and MgO's barriers on GaN are 2.3 eV for holes and 0.1 for electrons, against a measured 1.2 and 2.8 (Supardan and colleagues, 2019)."], "against_photoemission": "This very pair wasn't compared. In the check's HfO₂ on GaN, the barrier for holes is 0.31 eV above the median of 2 series of measurements (whose values span 1.3 eV). This design may miss by another amount.", "quench_ps": 13.8, "partly_crystallised": false, "strongest_bragg_peak_of_the_cations": 0.221, "barriers_ev": {"electrons": 1.416, "holes": 1.192}, "r2scan_gap_at_one_k_point_ev": 2.385, "largest_force_left_ev_angstrom": 0.208, "structure_from_learned_potential": {"lattice_angstrom": [[9.567, 5.524, 0.0], [-9.567, 5.524, 0.0], [0.0, 0.0, 44.546]], "sites_fractional": [["Ga", 0.0009, 0.4973, 0.6331], ["Ga", 0.1646, 0.8328, 0.628], ["Ga", 0.0019, 0.0001, 0.6294], ["Ga", 0.1605, 0.3272, 0.632], ["Ga", 0.3327, 0.672, 0.6331], ["Ga", 0.3321, 0.1703, 0.6293], ["Ga", 0.5008, 0.5035, 0.6294], ["Ga", 0.6654, 0.8354, 0.6288], ["Ga", 0.498, 0.0033, 0.6274], ["Ga", 0.6634, 0.3332, 0.6301], ["Ga", 0.8341, 0.6668, 0.6273], ["Ga", 0.8279, 0.168, 0.6291], ["N", 0.165, 0.6639, 0.6162], ["N", 0.3308, 0.0032, 0.6148], ["N", 0.1657, 0.1672, 0.6147], ["N", 0.3296, 0.5013, 0.6186], ["N", 0.4982, 0.8346, 0.6156], ["N", 0.4994, 0.3365, 0.6151], ["N", 0.6664, 0.6687, 0.6144], ["N", 0.834, 0.002, 0.6164], ["N", 0.6634, 0.1686, 0.6142], ["N", 0.834, 0.4978, 0.6167], ["N", 0.9994, 0.8332, 0.6144], ["N", 0.9981, 0.3319, 0.6156], ["Ga", 0.1663, 0.6651, 0.5723], ["Ga", 0.3329, 0.0009, 0.5712], ["Ga", 0.1667, 0.1673, 0.5715], ["Ga", 0.3321, 0.5001, 0.573], ["Ga", 0.4991, 0.8327, 0.5716], ["Ga", 0.5001, 0.3336, 0.5715], ["Ga", 0.6664, 0.6667, 0.5711], ["Ga", 0.8339, 0.0006, 0.5719], ["Ga", 0.6666, 0.1673, 0.571], ["Ga", 0.8341, 0.4989, 0.5722], ["Ga", 0.0003, 0.8337, 0.5709], ["Ga", 0.0003, 0.3336, 0.5722], ["N", 0.0, 0.5, 0.5572], ["N", 0.1667, 0.8333, 0.5572], ["N", 0.0, 0.0, 0.5572], ["N", 0.1667, 0.3333, 0.5572], ["N", 0.3333, 0.6667, 0.5572], ["N", 0.3333, 0.1667, 0.5572], ["N", 0.5, 0.5, 0.5572], ["N", 0.6667, 0.8333, 0.5572], ["N", 0.5, 0.0, 0.5572], ["N", 0.6667, 0.3333, 0.5572], ["N", 0.8333, 0.6667, 0.5572], ["N", 0.8333, 0.1667, 0.5572], ["Ga", 0.0, 0.5, 0.5132], ["Ga", 0.1667, 0.8333, 0.5132], ["Ga", 0.0, 0.0, 0.5132], ["Ga", 0.1667, 0.3333, 0.5132], ["Ga", 0.3333, 0.6667, 0.5132], ["Ga", 0.3333, 0.1667, 0.5132], ["Ga", 0.5, 0.5, 0.5132], ["Ga", 0.6667, 0.8333, 0.5132], ["Ga", 0.5, 0.0, 0.5132], ["Ga", 0.6667, 0.3333, 0.5132], ["Ga", 0.8333, 0.6667, 0.5132], ["Ga", 0.8333, 0.1667, 0.5132], ["N", 0.1667, 0.6667, 0.4989], ["N", 0.3333, 1.0, 0.4989], ["N", 0.1667, 0.1667, 0.4989], ["N", 0.3333, 0.5, 0.4989], ["N", 0.5, 0.8333, 0.4989], ["N", 0.5, 0.3333, 0.4989], ["N", 0.6667, 0.6667, 0.4989], ["N", 0.8333, 1.0, 0.4989], ["N", 0.6667, 0.1667, 0.4989], ["N", 0.8333, 0.5, 0.4989], ["N", 0.0, 0.8333, 0.4989], ["N", 1.0, 0.3333, 0.4989], ["Ga", 0.1667, 0.6667, 0.4549], ["Ga", 0.3333, 1.0, 0.4549], ["Ga", 0.1667, 0.1667, 0.4549], ["Ga", 0.3333, 0.5, 0.4549], ["Ga", 0.5, 0.8333, 0.4549], ["Ga", 0.5, 0.3333, 0.4549], ["Ga", 0.6667, 0.6667, 0.4549], ["Ga", 0.8333, 1.0, 0.4549], ["Ga", 0.6667, 0.1667, 0.4549], ["Ga", 0.8333, 0.5, 0.4549], ["Ga", 0.0, 0.8333, 0.4549], ["Ga", 1.0, 0.3333, 0.4549], ["N", 0.0, 0.5, 0.4406], ["N", 0.1667, 0.8333, 0.4406], ["N", 0.0, 0.0, 0.4406], ["N", 0.1667, 0.3333, 0.4406], ["N", 0.3333, 0.6667, 0.4406], ["N", 0.3333, 0.1667, 0.4406], ["N", 0.5, 0.5, 0.4406], ["N", 0.6667, 0.8333, 0.4406], ["N", 0.5, 0.0, 0.4406], ["N", 0.6667, 0.3333, 0.4406], ["N", 0.8333, 0.6667, 0.4406], ["N", 0.8333, 0.1667, 0.4406], ["Ga", 0.0, 0.5, 0.3966], ["Ga", 0.1667, 0.8333, 0.3966], ["Ga", 0.0, 0.0, 0.3966], ["Ga", 0.1667, 0.3333, 0.3966], ["Ga", 0.3333, 0.6667, 0.3966], ["Ga", 0.3333, 0.1667, 0.3966], ["Ga", 0.5, 0.5, 0.3966], ["Ga", 0.6667, 0.8333, 0.3966], ["Ga", 0.5, 0.0, 0.3966], ["Ga", 0.6667, 0.3333, 0.3966], ["Ga", 0.8333, 0.6667, 0.3966], ["Ga", 0.8333, 0.1667, 0.3966], ["N", 0.1667, 0.6667, 0.3823], ["N", 0.3333, 1.0, 0.3823], ["N", 0.1667, 0.1667, 0.3823], ["N", 0.3333, 0.5, 0.3823], ["N", 0.5, 0.8333, 0.3823], ["N", 0.5, 0.3333, 0.3823], ["N", 0.6667, 0.6667, 0.3823], ["N", 0.8333, 1.0, 0.3823], ["N", 0.6667, 0.1667, 0.3823], ["N", 0.8333, 0.5, 0.3823], ["N", 0.0, 0.8333, 0.3823], ["N", 1.0, 0.3333, 0.3823], ["H", 0.3333, 1.0, 0.3594], ["H", 0.1667, 0.1667, 0.3594], ["H", 0.3333, 0.5, 0.3594], ["H", 0.5, 0.8333, 0.3594], ["H", 0.6667, 0.6667, 0.3594], ["H", 0.6667, 0.1667, 0.3594], ["H", 0.8333, 0.5, 0.3594], ["H", 0.0, 0.8333, 0.3594], ["H", 1.0, 0.3333, 0.3594], ["Ga", 0.0053, 0.5032, 0.0012], ["Ga", 0.1714, 0.8372, 0.0003], ["Ga", 0.0019, 0.0017, 0.9995], ["Ga", 0.1672, 0.3342, 0.0006], ["Ga", 0.3364, 0.6668, 0.0008], ["Ga", 0.3353, 0.1671, 0.9988], ["Ga", 0.502, 0.5017, 0.0001], ["Ga", 0.6703, 0.8356, 0.0006], ["Ga", 0.5047, 0.0043, 0.9997], ["Ga", 0.6693, 0.3362, 0.0011], ["Ga", 0.8353, 0.6701, 0.0013], ["Ga", 0.8313, 0.1701, 0.0001], ["N", 0.1705, 0.6708, 0.0147], ["N", 0.3375, 0.0018, 0.0146], ["N", 0.1683, 0.1673, 0.0138], ["N", 0.3351, 0.4983, 0.0148], ["N", 0.5034, 0.836, 0.0137], ["N", 0.5007, 0.3349, 0.0139], ["N", 0.6686, 0.668, 0.015], ["N", 0.8359, 0.0036, 0.014], ["N", 0.6673, 0.1687, 0.0152], ["N", 0.8389, 0.5059, 0.0149], ["N", 0.0024, 0.8361, 0.0141], ["N", 0.9998, 0.3344, 0.0148], ["Ga", 0.1672, 0.6675, 0.0584], ["Ga", 0.3343, 0.0005, 0.0581], ["Ga", 0.1672, 0.1667, 0.0578], ["Ga", 0.3337, 0.4995, 0.0584], ["Ga", 0.5005, 0.834, 0.058], ["Ga", 0.4997, 0.3333, 0.0579], ["Ga", 0.6668, 0.6666, 0.0586], ["Ga", 0.834, 0.0007, 0.058], ["Ga", 0.6667, 0.1666, 0.0585], ["Ga", 0.8343, 0.5009, 0.0586], ["Ga", 0.0006, 0.8339, 0.0582], ["Ga", 0.9998, 0.3332, 0.0584], ["N", 0.0, 0.5, 0.0727], ["N", 0.1667, 0.8333, 0.0727], ["N", 0.0, 0.0, 0.0727], ["N", 0.1667, 0.3333, 0.0727], ["N", 0.3333, 0.6667, 0.0727], ["N", 0.3333, 0.1667, 0.0727], ["N", 0.5, 0.5, 0.0727], ["N", 0.6667, 0.8333, 0.0727], ["N", 0.5, 0.0, 0.0727], ["N", 0.6667, 0.3333, 0.0727], ["N", 0.8333, 0.6667, 0.0727], ["N", 0.8333, 0.1667, 0.0727], ["Ga", 0.0, 0.5, 0.1166], ["Ga", 0.1667, 0.8333, 0.1166], ["Ga", 0.0, 0.0, 0.1166], ["Ga", 0.1667, 0.3333, 0.1166], ["Ga", 0.3333, 0.6667, 0.1166], ["Ga", 0.3333, 0.1667, 0.1166], ["Ga", 0.5, 0.5, 0.1166], ["Ga", 0.6667, 0.8333, 0.1166], ["Ga", 0.5, 0.0, 0.1166], ["Ga", 0.6667, 0.3333, 0.1166], ["Ga", 0.8333, 0.6667, 0.1166], ["Ga", 0.8333, 0.1667, 0.1166], ["N", 0.1667, 0.6667, 0.131], ["N", 0.3333, 1.0, 0.131], ["N", 0.1667, 0.1667, 0.131], ["N", 0.3333, 0.5, 0.131], ["N", 0.5, 0.8333, 0.131], ["N", 0.5, 0.3333, 0.131], ["N", 0.6667, 0.6667, 0.131], ["N", 0.8333, 1.0, 0.131], ["N", 0.6667, 0.1667, 0.131], ["N", 0.8333, 0.5, 0.131], ["N", 0.0, 0.8333, 0.131], ["N", 1.0, 0.3333, 0.131], ["Ga", 0.1667, 0.6667, 0.1749], ["Ga", 0.3333, 1.0, 0.1749], ["Ga", 0.1667, 0.1667, 0.1749], ["Ga", 0.3333, 0.5, 0.1749], ["Ga", 0.5, 0.8333, 0.1749], ["Ga", 0.5, 0.3333, 0.1749], ["Ga", 0.6667, 0.6667, 0.1749], ["Ga", 0.8333, 1.0, 0.1749], ["Ga", 0.6667, 0.1667, 0.1749], ["Ga", 0.8333, 0.5, 0.1749], ["Ga", 0.0, 0.8333, 0.1749], ["Ga", 1.0, 0.3333, 0.1749], ["N", 0.0, 0.5, 0.1893], ["N", 0.1667, 0.8333, 0.1893], ["N", 0.0, 0.0, 0.1893], ["N", 0.1667, 0.3333, 0.1893], ["N", 0.3333, 0.6667, 0.1893], ["N", 0.3333, 0.1667, 0.1893], ["N", 0.5, 0.5, 0.1893], ["N", 0.6667, 0.8333, 0.1893], ["N", 0.5, 0.0, 0.1893], ["N", 0.6667, 0.3333, 0.1893], ["N", 0.8333, 0.6667, 0.1893], ["N", 0.8333, 0.1667, 0.1893], ["Ga", 0.0, 0.5, 0.2332], ["Ga", 0.1667, 0.8333, 0.2332], ["Ga", 0.0, 0.0, 0.2332], ["Ga", 0.1667, 0.3333, 0.2332], ["Ga", 0.3333, 0.6667, 0.2332], ["Ga", 0.3333, 0.1667, 0.2332], ["Ga", 0.5, 0.5, 0.2332], ["Ga", 0.6667, 0.8333, 0.2332], ["Ga", 0.5, 0.0, 0.2332], ["Ga", 0.6667, 0.3333, 0.2332], ["Ga", 0.8333, 0.6667, 0.2332], ["Ga", 0.8333, 0.1667, 0.2332], ["N", 0.1667, 0.6667, 0.2476], ["N", 0.3333, 1.0, 0.2476], ["N", 0.1667, 0.1667, 0.2476], ["N", 0.3333, 0.5, 0.2476], ["N", 0.5, 0.8333, 0.2476], ["N", 0.5, 0.3333, 0.2476], ["N", 0.6667, 0.6667, 0.2476], ["N", 0.8333, 1.0, 0.2476], ["N", 0.6667, 0.1667, 0.2476], ["N", 0.8333, 0.5, 0.2476], ["N", 0.0, 0.8333, 0.2476], ["N", 1.0, 0.3333, 0.2476], ["H", 0.3333, 1.0, 0.2705], ["H", 0.1667, 0.1667, 0.2705], ["H", 0.3333, 0.5, 0.2705], ["H", 0.5, 0.8333, 0.2705], ["H", 0.6667, 0.6667, 0.2705], ["H", 0.6667, 0.1667, 0.2705], ["H", 0.8333, 0.5, 0.2705], ["H", 0.0, 0.8333, 0.2705], ["H", 1.0, 0.3333, 0.2705], ["O", 0.4425, 0.3402, 0.8774], ["O", 0.7785, 0.7825, 0.7784], ["O", 0.6297, 0.3099, 0.6716], ["O", 0.3027, 0.2893, 0.7203], ["Ta", 0.6599, 0.6731, 0.9347], ["O", 0.6629, 0.8185, 0.6703], ["O", 0.3043, 0.945, 0.8488], ["O", 0.8324, 0.677, 0.6689], ["Hf", 0.3542, 0.0176, 0.9332], ["Ta", 0.3333, 0.8626, 0.6935], ["Ta", 0.2482, 0.2998, 0.8788], ["O", 0.0115, 0.1497, 0.7188], ["O", 0.2, 0.1616, 0.8464], ["Hf", 0.5125, 0.0114, 0.8532], ["Hf", 0.6774, 0.3797, 0.8115], ["O", 0.1896, 0.9292, 0.9029], ["O", 0.7951, 0.1765, 0.6698], ["O", 0.5746, 0.9814, 0.8104], ["Ta", 0.1595, 0.1107, 0.6987], ["O", 0.5107, 0.1866, 0.8335], ["O", 0.8183, 0.8107, 0.7228], ["O", 0.2631, 0.6737, 0.9017], ["O", 0.5229, 0.2001, 0.9133], ["O", 0.5098, 0.6829, 0.8015], ["Hf", 0.0616, 0.5829, 0.7449], ["O", 0.0096, 0.7579, 0.7558], ["O", 0.5767, 0.8482, 0.8576], ["O", 0.9995, 0.6737, 0.9107], ["O", 0.0242, 0.5253, 0.8643], ["O", 0.3201, 0.6328, 0.9611], ["O", 0.7078, 0.358, 0.9617], ["O", 0.8846, 0.0684, 0.8556], ["Hf", 0.0465, 0.1947, 0.819], ["O", 0.5342, 0.5203, 0.6709], ["O", 0.5554, 0.2432, 0.724], ["O", 0.2451, 0.2298, 0.7924], ["O", 0.1188, 0.2749, 0.6719], ["O", 0.1355, 0.3258, 0.9594], ["O", 0.8673, 0.5102, 0.7351], ["Hf", 0.8997, 0.9953, 0.7557], ["O", 0.1362, 0.9279, 0.7996], ["O", 0.5123, 0.9905, 0.7234], ["Hf", 0.1811, 0.5095, 0.9336], ["Hf", 0.5874, 0.0722, 0.7678], ["O", 0.2606, 0.0085, 0.7113], ["O", 0.5151, 0.0192, 0.9576], ["O", 0.532, 0.5319, 0.9586], ["Ta", 0.4021, 0.4877, 0.8012], ["O", 0.688, 0.5192, 0.9109], ["O", 0.1414, 0.1716, 0.9072], ["O", 0.3307, 0.2043, 0.6706], ["Ta", 0.6138, 0.3565, 0.8872], ["O", 0.5218, 0.415, 0.8048], ["O", 0.9316, 0.9887, 0.8037], ["Hf", 0.6757, 0.8636, 0.8073], ["O", 0.3367, 0.1496, 0.9584], ["O", 0.0101, 0.3276, 0.9102], ["O", 0.6292, 0.5429, 0.7225], ["Hf", 0.9819, 0.1599, 0.9353], ["O", 0.6834, 0.8163, 0.9595], ["Hf", 0.9315, 0.794, 0.8122], ["Ta", 0.3964, 0.6526, 0.8757], ["O", 0.3875, 0.041, 0.7779], ["O", 0.7109, 0.9754, 0.7667], ["O", 0.1959, 0.4162, 0.8033], ["O", 0.3702, 0.4832, 0.7607], ["O", 0.9336, 0.3148, 0.8247], ["O", 0.0376, 0.9933, 0.6699], ["Hf", 0.0216, 0.8493, 0.9302], ["O", 0.7889, 0.3452, 0.9074], ["O", 0.0085, 0.7562, 0.848], ["O", 0.387, 0.5169, 0.8484], ["O", 0.2343, 0.7707, 0.7314], ["O", 0.1067, 0.0401, 0.7451], ["O", 0.0988, 0.4251, 0.7334], ["Hf", 0.9739, 0.3005, 0.6964], ["O", 0.2817, 0.6872, 0.8463], ["O", 0.3538, 0.7243, 0.6742], ["O", 0.0098, 0.4685, 0.6733], ["O", 0.4808, 0.9649, 0.9002], ["Hf", 0.2024, 0.9291, 0.7541], ["O", 0.8204, 0.1615, 0.9584], ["Ta", 0.6357, 0.162, 0.6985], ["O", 0.573, 0.7095, 0.9009], ["Hf", 0.1495, 0.755, 0.8738], ["O", 0.7757, 0.7994, 0.8411], ["O", 0.0841, 0.5955, 0.7881], ["O", 0.3117, 0.4776, 0.9026], ["Hf", 0.6629, 0.1199, 0.9223], ["O", 0.8103, 0.5805, 0.7965], ["Hf", 0.4924, 0.3524, 0.6994], ["Ta", 0.7661, 0.902, 0.8765], ["O", 0.8404, 0.6785, 0.9569], ["O", 0.7397, 0.4171, 0.8543], ["Hf", 0.3054, 0.0952, 0.8177], ["O", 0.7847, 0.2077, 0.7243], ["O", 0.1753, 0.8606, 0.9589], ["O", 0.8472, 0.8293, 0.9052], ["O", 0.1135, 0.3322, 0.8583], ["Hf", 0.8534, 0.5033, 0.9368], ["Hf", 0.182, 0.3047, 0.7537], ["Hf", 0.8001, 0.6346, 0.7515], ["O", 0.6938, 0.1592, 0.8721], ["Hf", 0.9064, 0.3157, 0.8709], ["O", 0.998, 0.9992, 0.9571], ["Hf", 0.1087, 0.5148, 0.8242], ["Ta", 0.7032, 0.696, 0.6903], ["O", 0.4911, 0.0159, 0.6693], ["O", 0.6938, 0.262, 0.7816], ["O", 0.7852, 0.0329, 0.9099], ["O", 0.9929, 0.1952, 0.7746], ["O", 0.0193, 0.514, 0.9587], ["O", 0.1898, 0.8353, 0.6686]]}, "structure_after_r2scan": {"lattice_angstrom": [[9.567, 5.524, 0.0], [-9.567, 5.524, 0.0], [0.0, 0.0, 44.546]], "sites_fractional": [["Ga", 0.0001, 0.4925, 0.6337], ["Ga", 0.1635, 0.83, 0.628], ["Ga", 0.0023, 0.9973, 0.6292], ["Ga", 0.1591, 0.3229, 0.632], ["Ga", 0.3314, 0.6692, 0.6334], ["Ga", 0.3312, 0.1675, 0.6291], ["Ga", 0.5002, 0.5008, 0.6292], ["Ga", 0.6648, 0.8323, 0.629], ["Ga", 0.4965, 0.0004, 0.6275], ["Ga", 0.6626, 0.3301, 0.63], ["Ga", 0.8336, 0.6643, 0.6272], ["Ga", 0.8268, 0.1645, 0.6293], ["N", 0.1636, 0.6604, 0.6165], ["N", 0.3299, 0.0003, 0.6147], ["N", 0.1654, 0.1647, 0.6144], ["N", 0.3285, 0.4986, 0.6188], ["N", 0.4973, 0.8319, 0.6159], ["N", 0.499, 0.3341, 0.6151], ["N", 0.6658, 0.6662, 0.6143], ["N", 0.8337, 0.999, 0.6165], ["N", 0.6624, 0.1656, 0.6143], ["N", 0.8338, 0.4951, 0.6169], ["N", 0.9988, 0.8303, 0.6141], ["N", 0.9971, 0.3282, 0.6157], ["Ga", 0.1661, 0.6646, 0.5725], ["Ga", 0.3328, 0.0006, 0.5712], ["Ga", 0.1667, 0.1671, 0.5714], ["Ga", 0.3318, 0.4998, 0.5731], ["Ga", 0.4991, 0.8324, 0.5718], ["Ga", 0.5001, 0.3335, 0.5715], ["Ga", 0.6664, 0.6666, 0.571], ["Ga", 0.8338, 0.0003, 0.572], ["Ga", 0.6664, 0.167, 0.571], ["Ga", 0.8342, 0.4986, 0.5723], ["Ga", 0.0002, 0.8334, 0.5709], ["Ga", 0.0001, 0.3332, 0.5723], ["N", 0.0, 0.5, 0.5572], ["N", 0.1667, 0.8333, 0.5572], ["N", 0.0, 0.0, 0.5572], ["N", 0.1667, 0.3333, 0.5572], ["N", 0.3333, 0.6667, 0.5572], ["N", 0.3333, 0.1667, 0.5572], ["N", 0.5, 0.5, 0.5572], ["N", 0.6667, 0.8333, 0.5572], ["N", 0.5, 0.0, 0.5572], ["N", 0.6667, 0.3333, 0.5572], ["N", 0.8333, 0.6667, 0.5572], ["N", 0.8333, 0.1667, 0.5572], ["Ga", 0.0, 0.5, 0.5132], ["Ga", 0.1667, 0.8333, 0.5132], ["Ga", 0.0, 0.0, 0.5132], ["Ga", 0.1667, 0.3333, 0.5132], ["Ga", 0.3333, 0.6667, 0.5132], ["Ga", 0.3333, 0.1667, 0.5132], ["Ga", 0.5, 0.5, 0.5132], ["Ga", 0.6667, 0.8333, 0.5132], ["Ga", 0.5, 0.0, 0.5132], ["Ga", 0.6667, 0.3333, 0.5132], ["Ga", 0.8333, 0.6667, 0.5132], ["Ga", 0.8333, 0.1667, 0.5132], ["N", 0.1667, 0.6667, 0.4989], ["N", 0.3333, 1.0, 0.4989], ["N", 0.1667, 0.1667, 0.4989], ["N", 0.3333, 0.5, 0.4989], ["N", 0.5, 0.8333, 0.4989], ["N", 0.5, 0.3333, 0.4989], ["N", 0.6667, 0.6667, 0.4989], ["N", 0.8333, 1.0, 0.4989], ["N", 0.6667, 0.1667, 0.4989], ["N", 0.8333, 0.5, 0.4989], ["N", 0.0, 0.8333, 0.4989], ["N", 1.0, 0.3333, 0.4989], ["Ga", 0.1667, 0.6667, 0.4549], ["Ga", 0.3333, 1.0, 0.4549], ["Ga", 0.1667, 0.1667, 0.4549], ["Ga", 0.3333, 0.5, 0.4549], ["Ga", 0.5, 0.8333, 0.4549], ["Ga", 0.5, 0.3333, 0.4549], ["Ga", 0.6667, 0.6667, 0.4549], ["Ga", 0.8333, 1.0, 0.4549], ["Ga", 0.6667, 0.1667, 0.4549], ["Ga", 0.8333, 0.5, 0.4549], ["Ga", 0.0, 0.8333, 0.4549], ["Ga", 1.0, 0.3333, 0.4549], ["N", 0.0, 0.5, 0.4406], ["N", 0.1667, 0.8333, 0.4406], ["N", 0.0, 0.0, 0.4406], ["N", 0.1667, 0.3333, 0.4406], ["N", 0.3333, 0.6667, 0.4406], ["N", 0.3333, 0.1667, 0.4406], ["N", 0.5, 0.5, 0.4406], ["N", 0.6667, 0.8333, 0.4406], ["N", 0.5, 0.0, 0.4406], ["N", 0.6667, 0.3333, 0.4406], ["N", 0.8333, 0.6667, 0.4406], ["N", 0.8333, 0.1667, 0.4406], ["Ga", 0.0, 0.5, 0.3966], ["Ga", 0.1667, 0.8333, 0.3966], ["Ga", 0.0, 0.0, 0.3966], ["Ga", 0.1667, 0.3333, 0.3966], ["Ga", 0.3333, 0.6667, 0.3966], ["Ga", 0.3333, 0.1667, 0.3966], ["Ga", 0.5, 0.5, 0.3966], ["Ga", 0.6667, 0.8333, 0.3966], ["Ga", 0.5, 0.0, 0.3966], ["Ga", 0.6667, 0.3333, 0.3966], ["Ga", 0.8333, 0.6667, 0.3966], ["Ga", 0.8333, 0.1667, 0.3966], ["N", 0.1667, 0.6667, 0.3823], ["N", 0.3333, 1.0, 0.3823], ["N", 0.1667, 0.1667, 0.3823], ["N", 0.3333, 0.5, 0.3823], ["N", 0.5, 0.8333, 0.3823], ["N", 0.5, 0.3333, 0.3823], ["N", 0.6667, 0.6667, 0.3823], ["N", 0.8333, 1.0, 0.3823], ["N", 0.6667, 0.1667, 0.3823], ["N", 0.8333, 0.5, 0.3823], ["N", 0.0, 0.8333, 0.3823], ["N", 1.0, 0.3333, 0.3823], ["H", 0.3333, 1.0, 0.3594], ["H", 0.1667, 0.1667, 0.3594], ["H", 0.3333, 0.5, 0.3594], ["H", 0.5, 0.8333, 0.3594], ["H", 0.6667, 0.6667, 0.3594], ["H", 0.6667, 0.1667, 0.3594], ["H", 0.8333, 0.5, 0.3594], ["H", 0.0, 0.8333, 0.3594], ["H", 1.0, 0.3333, 0.3594], ["Ga", 0.0047, 0.503, 0.0011], ["Ga", 0.1709, 0.837, 0.0002], ["Ga", 0.0017, 0.0018, 0.9988], ["Ga", 0.1666, 0.3336, 0.0001], ["Ga", 0.3356, 0.6664, 0.0006], ["Ga", 0.3353, 0.1669, 0.9984], ["Ga", 0.5015, 0.5011, 0.0], ["Ga", 0.6697, 0.835, 0.0003], ["Ga", 0.5045, 0.0039, 0.9995], ["Ga", 0.6686, 0.3363, 0.0015], ["Ga", 0.8347, 0.6694, 0.0013], ["Ga", 0.8309, 0.1695, 0.9996], ["N", 0.17, 0.6705, 0.0147], ["N", 0.3374, 0.0017, 0.0145], ["N", 0.1681, 0.1671, 0.0135], ["N", 0.3345, 0.4979, 0.0146], ["N", 0.5031, 0.8355, 0.0136], ["N", 0.4998, 0.3345, 0.0141], ["N", 0.6684, 0.6677, 0.0149], ["N", 0.8357, 0.0032, 0.0137], ["N", 0.6674, 0.1686, 0.015], ["N", 0.8391, 0.5061, 0.0151], ["N", 0.002, 0.8363, 0.0138], ["N", 0.9996, 0.3341, 0.0145], ["Ga", 0.1671, 0.6675, 0.0583], ["Ga", 0.3343, 0.0006, 0.058], ["Ga", 0.1671, 0.1667, 0.0576], ["Ga", 0.3334, 0.4993, 0.0582], ["Ga", 0.5004, 0.834, 0.0579], ["Ga", 0.4993, 0.3332, 0.0579], ["Ga", 0.6667, 0.6666, 0.0585], ["Ga", 0.834, 0.0007, 0.0578], ["Ga", 0.6667, 0.1665, 0.0584], ["Ga", 0.8344, 0.5011, 0.0586], ["Ga", 0.0005, 0.8341, 0.058], ["Ga", 0.9997, 0.3331, 0.0582], ["N", 0.0, 0.5, 0.0727], ["N", 0.1667, 0.8333, 0.0727], ["N", 0.0, 0.0, 0.0727], ["N", 0.1667, 0.3333, 0.0727], ["N", 0.3333, 0.6667, 0.0727], ["N", 0.3333, 0.1667, 0.0727], ["N", 0.5, 0.5, 0.0727], ["N", 0.6667, 0.8333, 0.0727], ["N", 0.5, 0.0, 0.0727], ["N", 0.6667, 0.3333, 0.0727], ["N", 0.8333, 0.6667, 0.0727], ["N", 0.8333, 0.1667, 0.0727], ["Ga", 0.0, 0.5, 0.1166], ["Ga", 0.1667, 0.8333, 0.1166], ["Ga", 0.0, 0.0, 0.1166], ["Ga", 0.1667, 0.3333, 0.1166], ["Ga", 0.3333, 0.6667, 0.1166], ["Ga", 0.3333, 0.1667, 0.1166], ["Ga", 0.5, 0.5, 0.1166], ["Ga", 0.6667, 0.8333, 0.1166], ["Ga", 0.5, 0.0, 0.1166], ["Ga", 0.6667, 0.3333, 0.1166], ["Ga", 0.8333, 0.6667, 0.1166], ["Ga", 0.8333, 0.1667, 0.1166], ["N", 0.1667, 0.6667, 0.131], ["N", 0.3333, 1.0, 0.131], ["N", 0.1667, 0.1667, 0.131], ["N", 0.3333, 0.5, 0.131], ["N", 0.5, 0.8333, 0.131], ["N", 0.5, 0.3333, 0.131], ["N", 0.6667, 0.6667, 0.131], ["N", 0.8333, 1.0, 0.131], ["N", 0.6667, 0.1667, 0.131], ["N", 0.8333, 0.5, 0.131], ["N", 0.0, 0.8333, 0.131], ["N", 1.0, 0.3333, 0.131], ["Ga", 0.1667, 0.6667, 0.1749], ["Ga", 0.3333, 1.0, 0.1749], ["Ga", 0.1667, 0.1667, 0.1749], ["Ga", 0.3333, 0.5, 0.1749], ["Ga", 0.5, 0.8333, 0.1749], ["Ga", 0.5, 0.3333, 0.1749], ["Ga", 0.6667, 0.6667, 0.1749], ["Ga", 0.8333, 1.0, 0.1749], ["Ga", 0.6667, 0.1667, 0.1749], ["Ga", 0.8333, 0.5, 0.1749], ["Ga", 0.0, 0.8333, 0.1749], ["Ga", 1.0, 0.3333, 0.1749], ["N", 0.0, 0.5, 0.1893], ["N", 0.1667, 0.8333, 0.1893], ["N", 0.0, 0.0, 0.1893], ["N", 0.1667, 0.3333, 0.1893], ["N", 0.3333, 0.6667, 0.1893], ["N", 0.3333, 0.1667, 0.1893], ["N", 0.5, 0.5, 0.1893], ["N", 0.6667, 0.8333, 0.1893], ["N", 0.5, 0.0, 0.1893], ["N", 0.6667, 0.3333, 0.1893], ["N", 0.8333, 0.6667, 0.1893], ["N", 0.8333, 0.1667, 0.1893], ["Ga", 0.0, 0.5, 0.2332], ["Ga", 0.1667, 0.8333, 0.2332], ["Ga", 0.0, 0.0, 0.2332], ["Ga", 0.1667, 0.3333, 0.2332], ["Ga", 0.3333, 0.6667, 0.2332], ["Ga", 0.3333, 0.1667, 0.2332], ["Ga", 0.5, 0.5, 0.2332], ["Ga", 0.6667, 0.8333, 0.2332], ["Ga", 0.5, 0.0, 0.2332], ["Ga", 0.6667, 0.3333, 0.2332], ["Ga", 0.8333, 0.6667, 0.2332], ["Ga", 0.8333, 0.1667, 0.2332], ["N", 0.1667, 0.6667, 0.2476], ["N", 0.3333, 1.0, 0.2476], ["N", 0.1667, 0.1667, 0.2476], ["N", 0.3333, 0.5, 0.2476], ["N", 0.5, 0.8333, 0.2476], ["N", 0.5, 0.3333, 0.2476], ["N", 0.6667, 0.6667, 0.2476], ["N", 0.8333, 1.0, 0.2476], ["N", 0.6667, 0.1667, 0.2476], ["N", 0.8333, 0.5, 0.2476], ["N", 0.0, 0.8333, 0.2476], ["N", 1.0, 0.3333, 0.2476], ["H", 0.3333, 1.0, 0.2705], ["H", 0.1667, 0.1667, 0.2705], ["H", 0.3333, 0.5, 0.2705], ["H", 0.5, 0.8333, 0.2705], ["H", 0.6667, 0.6667, 0.2705], ["H", 0.6667, 0.1667, 0.2705], ["H", 0.8333, 0.5, 0.2705], ["H", 0.0, 0.8333, 0.2705], ["H", 1.0, 0.3333, 0.2705], ["O", 0.4355, 0.3319, 0.8764], ["O", 0.7578, 0.7598, 0.7799], ["O", 0.6288, 0.3038, 0.6713], ["O", 0.3019, 0.2925, 0.7181], ["Ta", 0.6593, 0.67, 0.935], ["O", 0.6614, 0.8114, 0.6703], ["O", 0.3104, 0.9478, 0.8498], ["O", 0.8318, 0.6745, 0.6686], ["Hf", 0.3537, 0.0149, 0.9331], ["Ta", 0.3304, 0.8593, 0.6938], ["Ta", 0.244, 0.3016, 0.8768], ["O", 0.9904, 0.1173, 0.7165], ["O", 0.1934, 0.1701, 0.8423], ["Hf", 0.5158, 0.009, 0.8531], ["Hf", 0.693, 0.3814, 0.8124], ["O", 0.1883, 0.929, 0.9029], ["O", 0.7907, 0.1655, 0.67], ["O", 0.5804, 0.9801, 0.8104], ["Ta", 0.1583, 0.1073, 0.6983], ["O", 0.5199, 0.19, 0.8347], ["O", 0.8142, 0.8022, 0.7231], ["O", 0.2615, 0.6708, 0.9016], ["O", 0.5206, 0.194, 0.9125], ["O", 0.4969, 0.6766, 0.8033], ["Hf", 0.0861, 0.5689, 0.7444], ["O", 0.9942, 0.7988, 0.7615], ["O", 0.5704, 0.8402, 0.8582], ["O", 0.9976, 0.6708, 0.9104], ["O", 0.0307, 0.5326, 0.8623], ["O", 0.3162, 0.6324, 0.9609], ["O", 0.7037, 0.3627, 0.9622], ["O", 0.868, 0.0538, 0.8531], ["Hf", 0.0181, 0.1814, 0.8207], ["O", 0.5342, 0.5156, 0.6707], ["O", 0.5507, 0.2357, 0.7237], ["O", 0.3059, 0.2478, 0.7894], ["O", 0.1157, 0.2634, 0.6717], ["O", 0.1345, 0.324, 0.9588], ["O", 0.9052, 0.5412, 0.7352], ["Hf", 0.9018, 0.979, 0.7554], ["O", 0.1482, 0.9368, 0.8015], ["O", 0.5122, 0.984, 0.7233], ["Hf", 0.1773, 0.5067, 0.9337], ["Hf", 0.5919, 0.0678, 0.768], ["O", 0.255, 0.0015, 0.7117], ["O", 0.5138, 0.0165, 0.9576], ["O", 0.5303, 0.5286, 0.9586], ["Ta", 0.4082, 0.4791, 0.8018], ["O", 0.6814, 0.5132, 0.9103], ["O", 0.133, 0.1693, 0.9044], ["O", 0.3309, 0.1989, 0.6701], ["Ta", 0.6084, 0.3499, 0.8868], ["O", 0.5534, 0.4413, 0.8088], ["O", 0.9278, 0.9759, 0.8034], ["Hf", 0.6723, 0.8513, 0.807], ["O", 0.3354, 0.1473, 0.9581], ["O", 0.0039, 0.3299, 0.9102], ["O", 0.636, 0.5334, 0.7221], ["Hf", 0.9804, 0.1589, 0.934], ["O", 0.68, 0.8139, 0.9592], ["Hf", 0.9376, 0.7927, 0.8107], ["Ta", 0.3933, 0.6507, 0.8761], ["O", 0.3917, 0.0337, 0.7782], ["O", 0.7182, 0.9711, 0.7664], ["O", 0.1952, 0.3919, 0.8036], ["O", 0.379, 0.4843, 0.7614], ["O", 0.9277, 0.3162, 0.824], ["O", 0.0437, 0.9873, 0.6689], ["Hf", 0.0206, 0.8468, 0.9298], ["O", 0.7826, 0.3414, 0.9082], ["O", 0.0133, 0.7624, 0.8476], ["O", 0.3717, 0.5061, 0.8488], ["O", 0.2292, 0.769, 0.7325], ["O", 0.1297, 0.0662, 0.747], ["O", 0.1035, 0.4053, 0.7329], ["Hf", 0.9716, 0.2848, 0.6971], ["O", 0.2865, 0.6903, 0.8461], ["O", 0.3488, 0.7188, 0.6748], ["O", 0.0067, 0.4532, 0.6735], ["O", 0.4815, 0.9586, 0.9004], ["Hf", 0.2046, 0.9328, 0.7557], ["O", 0.8191, 0.1593, 0.958], ["Ta", 0.6339, 0.1562, 0.6986], ["O", 0.5722, 0.7042, 0.9006], ["Hf", 0.1505, 0.757, 0.8731], ["O", 0.7706, 0.7883, 0.8417], ["O", 0.1053, 0.5922, 0.7876], ["O", 0.306, 0.473, 0.9026], ["Hf", 0.663, 0.1123, 0.9217], ["O", 0.8276, 0.576, 0.7959], ["Hf", 0.4915, 0.3474, 0.6992], ["Ta", 0.7577, 0.8877, 0.8761], ["O", 0.8382, 0.6768, 0.957], ["O", 0.7502, 0.4106, 0.8559], ["Hf", 0.3153, 0.1015, 0.8181], ["O", 0.7833, 0.2069, 0.7247], ["O", 0.1733, 0.8576, 0.9588], ["O", 0.8424, 0.82, 0.9055], ["O", 0.1004, 0.3304, 0.8583], ["Hf", 0.8489, 0.5012, 0.9368], ["Hf", 0.198, 0.2911, 0.7566], ["Hf", 0.8026, 0.631, 0.7521], ["O", 0.6952, 0.1544, 0.8726], ["Hf", 0.9013, 0.3274, 0.8709], ["O", 0.9977, 0.9995, 0.9564], ["Hf", 0.1237, 0.5098, 0.8247], ["Ta", 0.7014, 0.6889, 0.6904], ["O", 0.486, 0.0101, 0.6694], ["O", 0.6909, 0.2591, 0.7811], ["O", 0.7891, 0.029, 0.9091], ["O", 0.0014, 0.1849, 0.7749], ["O", 0.015, 0.512, 0.9587], ["O", 0.1885, 0.831, 0.6684]]}, "definitions": "The barrier for holes is the channel's valence edge less the insulator's, and that for electrons is the insulator's conduction edge less the channel's. By our own rule, the glass's valence edge passes over one filled level for every 20 anions, which in oxides usually puts it 0.2 to 0.7 eV under the highest, and with nitrogen can put it further. Its conduction edge passes over up to as many empty levels that are spread over fewer than ten atoms.", "run_times": ["r²SCAN and HSE06 on the channel's crystal (4 atoms): 11 s on 16 vCPUs (Intel Xeon).", "melt, quench and vibrations of the glass with PET-MAD, 6 runs (104 atoms): 1,465 to 3,469 s each on 4 vCPUs (AMD EPYC, Intel Xeon).", "r²SCAN relaxation of the glass in the DFT code, 6 runs (104 atoms): 164 to 480 s each on 16 vCPUs (AMD EPYC).", "levels of the glass in the DFT code, once with HSE06 and twice with dielectric-dependent PBE0, 6 runs (104 atoms): 425 to 805 s each on 16 vCPUs (AMD EPYC, Intel Xeon).", "melt and quench of the insulator on the channel with PET-MAD, 10 runs (281 atoms): 638 to 2,534 s each on 16 vCPUs (AMD EPYC, Intel Xeon).", "r²SCAN relaxation of the stack in the DFT code, 10 runs (371 atoms): 444 to 1,851 s each on 16 vCPUs (AMD EPYC, Intel Xeon)."]}